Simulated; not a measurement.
{"formula": "Sc2SnGe", "space_group": "P2_1/m", "property": "plasma frequency and Fermi velocity", "method": {"name": "r²SCAN", "program": "The DFT code and BoltzTraP2 26.3.1", "known_error": "In our tests on 28 metals, its plasma frequencies missed the measured ones by 13% in the median and were mostly too high, most of all in the magnets Fe and FeSn, at 1.7 and 2.6 times the measured."}, "notes": ["BoltzTraP2 interpolated the bands from 330 irreducible k-points. The sums over the Fermi surface are at 300 K, without spin–orbit coupling. The plasma frequency is Drude's, unscreened. All electrons are taken to have one mean free path λ, which isn't calculated. Correlations that make electrons heavier are left out."], "values": {"plasma_frequency_eV": 3.52, "rms_fermi_velocity_1e5_m_per_s": 4.65, "resistivity_times_mean_free_path_1e-16_ohm_m2": 19.0, "lowest_plasma_frequency_eV": 2.0, "highest_plasma_frequency_eV": 5.21, "resistivity_times_mean_free_path_along_best_axis_1e-16_ohm_m2": 8.64, "resistivity_times_mean_free_path_along_worst_axis_1e-16_ohm_m2": 56.8}, "structure": {"cell": {"a": 5.678, "b": 3.911, "c": 8.12, "beta": 108.23}, "sites": [["Sc", "2e", 0.1804, 0.25, 0.4213], ["Sc", "2e", 0.7208, 0.25, 0.9437], ["Sn", "2e", 0.6055, 0.25, 0.2959], ["Ge", "2e", 0.106, 0.25, 0.7992]], "relaxed_in": "r²SCAN", "starting_structure": "a calculated one from the Alexandria database"}, "ground_state": {"method": "r²SCAN", "program": "dft", "energy_above_hull_meV_per_atom": 40, "magnetic_order": "none"}, "notes_on_the_results": {"notes": ["The plasma frequency is 5.21 eV along b, 2.46 at 6° from a and 2.00 at 6° from the normal to the ab plane, with a root mean square of 3.52. On their own k-mesh, these sums have 0.47 states per eV and atom at the Fermi level.", "The resistivity times λ is 8.64 × 10⁻¹⁶ Ω m² along b, 40.7 along a and 56.8 normal to the ab plane, with a harmonic mean of 19.0."]}, "run_times": {"this_property": ["r²SCAN single point with band energies, 3 runs (8 atoms, 270 k-points): from 8 s (bands at 126 k-points) to 12 s (bands at 330 k-points) on 16 vCPUs, summing to 30 s.", "BoltzTraP2, band interpolation and Boltzmann transport, 2 runs (8 atoms, 5 bands): 4 s (126 irreducible k-points) and 4 s (330 irreducible k-points) on 4 vCPUs (AMD EPYC).", "Together these used 8.5 vCPU-minutes."]}}